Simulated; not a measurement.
{"title": "SiCl₄(g) → SiCl₃* + Cl*, at neighbouring atoms of two dimers in one row (bare Ge and bare Ge) on otherwise H-covered Si(001)-2×1", "sort": "dissociative adsorption", "process": "epitaxy on Si from the vapour, or its doping, pretreatment or contamination", "equation": "SiCl₄(g) → SiCl₃* + Cl*", "surface": "H-covered Si(001)-2×1: rows of dimers, eight to a cell. Each dangling bond bears H, except at the reacting site. The site is neighbouring atoms of two dimers in one row (Ge and Ge), which are bare. What it costs to uncover a site isn't counted. In the equation, * marks a group on the surface.", "molecules": ["silicon tetrachloride"], "series": [{"series": "dissociative adsorption, as the reaction changes (crystal: Si; face: (001)-2×1; cover of the other sites: H; at neighbouring atoms of two dimers in one row (bare Ge and bare Ge))", "what_changes": "the reaction", "here": "SiCl₄(g) → SiCl₃* + Cl*"}, {"series": "dissociative adsorption, as the site's atoms change (reaction: SiCl₄(g) → SiCl₃* + Cl*; crystal: Si; face: (001)-2×1; cover of the other sites: H; site: neighbouring atoms of two dimers in one row)", "what_changes": "the site's atoms", "here": "at neighbouring atoms of two dimers in one row (bare Ge and bare Ge)"}, {"series": "dissociative adsorption, as the site changes (reaction: SiCl₄(g) → SiCl₃* + Cl*; crystal: Si; face: (001)-2×1; cover of the other sites: H; site's atoms: Ge and Ge)", "what_changes": "the site", "here": "at neighbouring atoms of two dimers in one row (bare Ge and bare Ge)"}], "method": {"slab": "The slab has 7 atomic layers, and was built at the bulk's r²SCAN+rVV10 lattice constants. Its lowest two layers are held, as is the underside's ending of H. The top's reconstruction and cover were chosen, and weren't tested against others. For this record DFT relaxed all but the 64 held atoms of the slab's 158 (Ge₂Si₁₁₀H₄₆), in a periodic cell of 15.37 by 15.37 Å at 90° (2.36 nm²) that is 27.5 Å high.", "dft": "Plane-wave PAW DFT in our DFT code, with a cutoff of 510 eV (around which the plane waves fade out), the single k-point (0.25, 0.25), Gaussian smearing of 0.02 eV and a dipole correction. Each gas is one molecule in a box, at the same cutoff. Structures were converged on r²SCAN+rVV10's own forces, to 0.03 eV/Å unless a doubt says otherwise, by our optimiser, in which a learned potential only chooses the next point. Each energy is then a single point with a search for lower electronic states, magnetic ones included. The values in HSE06-D3(BJ), rev-vdW-DF2 and RPBE are such single points on r²SCAN+rVV10's structures, and not those methods' own minima or saddles. RPBE has no dispersion term, so can put a state that dispersion binds, as it does a large adsorbed molecule, far too high.", "search": "Paths were searched with the potential PET-MAD (PET-MAD-S 1.6, learned from r²SCAN without spin), with D3(BJ) added. From 2 choices of reacting atoms it relaxed 97 poses with the bonds half made, tried to climb from 6 of them to saddles, and drove the bonds from 10 other starts, and found 11 paths, repeats included. DFT puts this surface lowest with opposed spins on its two bare atoms, but the potential knows no spin and searched on the closed shell's structure, so a radical's route could have been missed. 3 of the lowest paths were then tried in DFT. The record gives one that runs downhill from the gas if there is one, and otherwise the lowest, preferring those without side reactions. Each saddle has a negative curvature in DFT, and was followed down on both sides. A lower path, or another reaction altogether, may exist. Any barrier between the gas and the path's start wasn't searched for in DFT.", "zero_point_terms": "They are harmonic, from the vibrations of 14 atoms at and around the reacting bonds, with all the others held. Each is for r²SCAN+rVV10's own states, and needn't suit a method whose value is between others."}, "known_errors": ["This sort of step missed our check against measurements. Against 3 measured activation energies of hydrides' and HCl's sticking on Si(001) and Ge(001), with zero-point terms added and the lowest of our mechanisms for each, r²SCAN+rVV10 was off by 0.33 eV on average (98% of their mean size), and too low in each. On the same structures the error was 0.26 eV (77%) in HSE06-D3(BJ), 0.21 eV (62%) in rev-vdW-DF2, 0.19 eV (57%) in RPBE. An apparent activation energy of sticking is only a rough measure of the saddle's energy from the gas.", "In 94 random steps of this kind, a second search with two to four times the tries found a path more than 0.1 eV lower, or one with no barrier, in 6, where barriers averaged 1.0 eV. Six slower ones hadn't ended, and neither search can find a mechanism that wasn't among its routes.", "On our structures, mostly of non-metals, VASP's single points repeated 133 of r²SCAN+rVV10's barriers to 0.008 eV on average (1% of their mean size), and 159 reaction energies to 0.012 eV (1%). A finer k-mesh moved such values by under 0.01 eV on average (under 1%), and by 0.17 eV at most.", "Energies are electronic ones, extrapolated to no smearing, with no zero-point, thermal or entropy terms and no spin–orbit coupling. They hold for this slab and coverage, and the slab's size wasn't varied for this case."], "doubts": ["Some of these results are doubtful; see the notes after them."], "reacting_bonds": {"site_and_mechanism": "SiCl₃ goes to a surface Ge atom and Cl to the other", "bonds_to_form": ["Si159–Ge15", "Cl160–Ge11"], "bonds_to_break": ["Si159–Cl160"]}, "outcome": "One saddle was found on the path.", "values": [{"quantity": "barrier", "definition": "The energy of the saddle less that of the path's start.", "eV": {"r²SCAN+rVV10": 0.39, "HSE06-D3(BJ)": 0.36, "rev-vdW-DF2": 0.22, "RPBE": 0.44}, "agreement": "The slab's 3 methods with dispersion span 0.17 eV, or 44% of r²SCAN+rVV10's value.", "zero_point_term_to_add_eV": {"r²SCAN+rVV10": -0.01}}, {"quantity": "saddle's energy from the gas", "definition": "The energy of the saddle less that of the reactants apart. It's negative where the saddle lies below the gas's level.", "eV": {"r²SCAN+rVV10": 0.04, "HSE06-D3(BJ)": -0.14, "rev-vdW-DF2": -0.15, "RPBE": 0.66}, "agreement": "The slab's 3 methods with dispersion disagree on the sign, and span 0.19 eV. RPBE, without dispersion, has the same sign as r²SCAN+rVV10.", "zero_point_term_to_add_eV": {"r²SCAN+rVV10": 0.0}}, {"quantity": "reverse barrier", "definition": "The energy of the saddle less that of the path's end.", "eV": {"r²SCAN+rVV10": 2.0, "HSE06-D3(BJ)": 2.13, "rev-vdW-DF2": 1.78, "RPBE": 1.77}, "agreement": "The slab's 3 methods with dispersion span 0.35 eV, or 17% of r²SCAN+rVV10's value.", "zero_point_term_to_add_eV": {"r²SCAN+rVV10": -0.02}}, {"quantity": "largest rise", "definition": "Each method's own largest rise from one state to a later one, between the reactants and the products, among the states that it calculated. In r²SCAN+rVV10 it's from the path's start to the saddle.", "eV": {"r²SCAN+rVV10": 0.39, "HSE06-D3(BJ)": 0.36, "rev-vdW-DF2": 0.22, "RPBE": 0.66}, "agreement": "The slab's 3 methods with dispersion span 0.17 eV, or 44% of r²SCAN+rVV10's value.", "zero_point_term_to_add_eV": {"r²SCAN+rVV10": -0.01}}, {"quantity": "adsorption energy", "definition": "The energy of the path's start less that of the reactants apart. It's negative where the gas binds, before it reacts. Only places near the reacting sites were searched.", "eV": {"r²SCAN+rVV10": -0.35, "HSE06-D3(BJ)": -0.5, "rev-vdW-DF2": -0.37, "RPBE": 0.22}, "agreement": "The slab's 3 methods with dispersion agree on the sign, and span 0.15 eV, or 43% of r²SCAN+rVV10's value. RPBE, without dispersion, has the opposite sign to r²SCAN+rVV10.", "zero_point_term_to_add_eV": {"r²SCAN+rVV10": 0.01}}, {"quantity": "reaction energy", "definition": "The energy of the path's end less that of the reactants apart. It's negative where the step releases energy. The product is the minimum in which this path ends, and may not be the lowest.", "eV": {"r²SCAN+rVV10": -1.97, "HSE06-D3(BJ)": -2.27, "rev-vdW-DF2": -1.93, "RPBE": -1.1}, "agreement": "The slab's 3 methods with dispersion agree on the sign, and span 0.34 eV, or 17% of r²SCAN+rVV10's value. RPBE, without dispersion, has the same sign as r²SCAN+rVV10.", "zero_point_term_to_add_eV": {"r²SCAN+rVV10": 0.02}}], "rate_constants": {"about": "log₁₀ of rates in s⁻¹ over one saddle at one site, by harmonic transition-state theory. Each takes its method's energies, and r²SCAN+rVV10's quantum vibrations of the atoms that the zero-point terms cover, with those under 50 cm⁻¹ raised to that. The spread is that of the methods with dispersion. It isn't the whole error, since tunnelling, other paths, anharmonic motion and the other atoms' entropy are left out. None is given where a barrier is too low for the theory, or from a molecule that the method binds by under 3kT. They haven't been checked against measurements, and aren't rates of growth or etching.", "tables": [{"of": "From the gas over the saddle. It's for a free site and an ideal gas at 1 Torr, and holds while adsorbed molecules mostly desorb again. None is given where they would mostly fill the site.", "rates": [{"celsius": 400, "log10_per_second": {"r²SCAN+rVV10": 0.8, "HSE06-D3(BJ)": 2.2, "rev-vdW-DF2": 2.2, "RPBE": -3.9}, "spread_in_decades": 1.4}, {"celsius": 600, "log10_per_second": {"r²SCAN+rVV10": 1.1, "HSE06-D3(BJ)": 2.1, "rev-vdW-DF2": 2.2, "RPBE": -2.5}, "spread_in_decades": 1.1}, {"celsius": 800, "log10_per_second": {"r²SCAN+rVV10": 1.3, "HSE06-D3(BJ)": 2.2, "rev-vdW-DF2": 2.2, "RPBE": -1.6}, "spread_in_decades": 0.9}, {"celsius": 1000, "log10_per_second": {"r²SCAN+rVV10": 1.5, "HSE06-D3(BJ)": 2.2, "rev-vdW-DF2": 2.2, "RPBE": -1.0}, "spread_in_decades": 0.7}]}, {"of": "From the path's start over the saddle. The molecule can desorb instead, so this doesn't rank gases by how readily they react.", "rates": [{"celsius": 400, "log10_per_second": {"r²SCAN+rVV10": 9.3, "HSE06-D3(BJ)": 9.5, "rev-vdW-DF2": 10.5, "RPBE": null}, "spread_in_decades": 1.2}, {"celsius": 600, "log10_per_second": {"r²SCAN+rVV10": 10.0, "HSE06-D3(BJ)": 10.1, "rev-vdW-DF2": 10.9, "RPBE": null}, "spread_in_decades": 0.9}, {"celsius": 800, "log10_per_second": {"r²SCAN+rVV10": 10.4, "HSE06-D3(BJ)": 10.5, "rev-vdW-DF2": 11.2, "RPBE": null}, "spread_in_decades": 0.8}, {"celsius": 1000, "log10_per_second": {"r²SCAN+rVV10": 10.7, "HSE06-D3(BJ)": 10.7, "rev-vdW-DF2": 11.3, "RPBE": null}, "spread_in_decades": 0.6}]}, {"of": "Backwards from the path's end over the saddle.", "rates": [{"celsius": 400, "log10_per_second": {"r²SCAN+rVV10": -2.2, "HSE06-D3(BJ)": -3.1, "rev-vdW-DF2": -0.5, "RPBE": -0.4}, "spread_in_decades": 2.6}, {"celsius": 600, "log10_per_second": {"r²SCAN+rVV10": 1.2, "HSE06-D3(BJ)": 0.5, "rev-vdW-DF2": 2.5, "RPBE": 2.6}, "spread_in_decades": 2.0}, {"celsius": 800, "log10_per_second": {"r²SCAN+rVV10": 3.4, "HSE06-D3(BJ)": 2.8, "rev-vdW-DF2": 4.4, "RPBE": 4.5}, "spread_in_decades": 1.6}, {"celsius": 1000, "log10_per_second": {"r²SCAN+rVV10": 4.9, "HSE06-D3(BJ)": 4.4, "rev-vdW-DF2": 5.7, "RPBE": 5.8}, "spread_in_decades": 1.3}]}]}, "notes": ["Where two minima follow each other on the path, the saddle between them wasn't located. They can differ in conformation or in bonding."], "states": {"about": "All of these are r²SCAN+rVV10's, unless a key names another method. An atom's number is its place in the cell, and a bonded neighbour is any atom within about 1.3 times the sum of the covalent radii, which at a saddle can be a mere contact. Energies count from the surface before the step, with any arriving gas far away. An imaginary wavenumber is from DFT's curvature along a direction that the optimiser's model gave, so its size is a lower limit. Stiff vibrations are the harmonic ones above 1300 cm⁻¹, of the atoms around the reacting bonds alone. Bader's charges are left out where their basins were doubtful, and on a slab with covalent bonds between like atoms, where their signs can mislead. Löwdin's are on another scale, and are too positive by the electrons that their orbitals miss, as their mean shows. Atoms' moments are Hirshfeld's. A slab's gap and edges are those of the whole thin slab at its k-points, surface states and underside included, so they aren't the material's own. Those points omit Γ, so they can overstate even the slab's gap, and serve only to compare states. Where a molecule has no bound empty level, its LUMO is a state of its box. The dipole is the whole cell's, and is positive where its positive end is on top.", "in_order": [{"state": "the surface before the step", "is": "a minimum", "stiff_vibrations_per_cm": [2158, 2161], "bonded_neighbours_Å": {"Ge11": "Si27 2.38, Si23 2.39, Si12 2.46", "Ge15": "Si27 2.38, Si31 2.39, Si16 2.45"}, "loewdin_charges_e": {"Ge11": -0.05, "Ge15": -0.05, "mean of all atoms": 0.04}, "moments_muB": {"cell": 0.0, "Ge15": -0.51, "Ge11": 0.51}, "gap_eV": {"r²SCAN+rVV10": 1.06, "HSE06-D3(BJ)": 1.41}, "band_edges_from_the_vacuum_eV": {"r²SCAN+rVV10": {"highest_filled": -5.12, "lowest_empty": -4.06}, "HSE06-D3(BJ)": {"highest_filled": -5.27, "lowest_empty": -3.87}}, "dipole_e_Å": 0.19}, {"state": "the arriving gas", "is": "a molecule of SiCl₄", "lengths_Å": {"Si159–Cl160": 2.02}, "bonded_neighbours_Å": {"Si159": "Cl160 2.02, Cl161 2.02, Cl162 2.02, Cl163 2.02", "Cl160": "Si159 2.02"}, "loewdin_charges_e": {"Si159": 1.19, "Cl160": -0.2, "mean of all atoms": 0.08}, "homo_lumo_gap_eV": {"r²SCAN+rVV10": 7.08, "HSE06-D3(BJ)": 7.89}}, {"state": "the path's start", "is": "a minimum", "energy_eV": -0.35, "lengths_Å": {"Si159–Ge15": 3.88, "Cl160–Ge11": 4.1, "Si159–Cl160": 2.03}, "stiff_vibrations_per_cm": [2157, 2163], "bonded_neighbours_Å": {"Ge11": "Si27 2.38, Si23 2.39, Si12 2.46", "Ge15": "Si27 2.37, Si31 2.38, Si16 2.45", "Si159": "Cl163 2.02, Cl161 2.02, Cl162 2.02, Cl160 2.03", "Cl160": "Si159 2.03"}, "loewdin_charges_e": {"Ge11": -0.07, "Ge15": -0.07, "Si159": 1.17, "Cl160": -0.18, "mean of all atoms": 0.04}, "moments_muB": {"cell": 0.0, "Ge11": 0.49, "Ge15": -0.45}, "gap_eV": {"r²SCAN+rVV10": 0.93, "HSE06-D3(BJ)": 1.26}, "dipole_e_Å": 0.25}, {"state": "intermediate 1", "is": "a minimum", "energy_eV": -0.34, "lengths_Å": {"Si159–Ge15": 3.89, "Cl160–Ge11": 3.76, "Si159–Cl160": 2.03}}, {"state": "the saddle", "is": "a saddle", "energy_eV": 0.04, "lengths_Å": {"Si159–Ge15": 2.87, "Cl160–Ge11": 3.53, "Si159–Cl160": 2.07}, "angles_deg": {"Cl160–Si159–Ge15": 81, "Si159–Cl160–Ge11": 120}, "imaginary_wavenumber_per_cm": 76, "stiff_vibrations_per_cm": [2164, 2174], "bonded_neighbours_Å": {"Ge11": "Si27 2.34, Si23 2.37, Si12 2.44", "Ge15": "Si27 2.41, Si31 2.43, Si16 2.47, Si159 2.87", "Si159": "Cl162 2.06, Cl161 2.06, Cl160 2.07, Cl163 2.08, Ge15 2.87", "Cl160": "Si159 2.07"}, "loewdin_charges_e": {"Ge11": 0.13, "Ge15": -0.16, "Si159": 1.08, "Cl160": -0.21, "mean of all atoms": 0.04}, "gap_eV": {"r²SCAN+rVV10": 0.79, "HSE06-D3(BJ)": 1.09}, "dipole_e_Å": -0.38}, {"state": "the path's end", "is": "a minimum", "energy_eV": -1.97, "lengths_Å": {"Si159–Ge15": 2.37, "Cl160–Ge11": 2.19, "Si159–Cl160": 4.05}, "stiff_vibrations_per_cm": [2173, 2175], "bonded_neighbours_Å": {"Ge11": "Cl160 2.19, Si23 2.38, Si27 2.39, Si12 2.46", "Ge15": "Si159 2.37, Si27 2.40, Si31 2.40, Si16 2.45", "Si159": "Cl162 2.04, Cl163 2.05, Cl161 2.05, Ge15 2.37", "Cl160": "Ge11 2.19"}, "loewdin_charges_e": {"Ge11": 0.25, "Ge15": -0.13, "Si159": 0.95, "Cl160": -0.27, "mean of all atoms": 0.04}, "gap_eV": {"r²SCAN+rVV10": 1.98, "HSE06-D3(BJ)": 2.44}, "dipole_e_Å": -0.19}]}, "structures": {"about": "Positions in Å of the reacting groups and the atoms that hold them, with the vacuum along +z. The slab is periodic in its plane, so two bonded atoms may be printed a cell apart. The minima and saddles are r²SCAN+rVV10's.", "the path's start": "Ge11 8.40 7.67 15.03; Si12 10.86 7.68 15.00; Ge15 8.42 11.55 14.95; Si16 10.87 11.53 14.98; Si23 7.79 5.74 13.76; Si27 7.75 9.60 13.78; Si31 7.78 13.50 13.75; Si159 7.62 12.11 18.71; Cl160 7.91 10.16 18.24; Cl161 9.29 13.17 18.31; Cl162 6.06 12.85 17.65; Cl163 7.20 12.25 20.69", "the saddle": "Ge11 8.51 7.73 14.67; Si12 10.93 7.69 14.95; Ge15 8.40 11.56 15.24; Si16 10.86 11.55 15.00; Si23 7.76 5.69 13.73; Si27 7.74 9.76 13.79; Si31 7.81 13.44 13.82; Si159 7.94 11.23 18.06; Cl160 8.99 9.47 17.70; Cl161 9.02 12.99 18.06; Cl162 5.97 11.27 17.47; Cl163 7.68 11.02 20.11", "the path's end": "Ge11 8.40 7.64 14.95; Si12 10.86 7.68 15.01; Ge15 8.44 11.54 15.04; Si16 10.89 11.54 14.98; Si23 7.79 5.70 13.71; Si27 7.78 9.62 13.77; Si31 7.79 13.49 13.79; Si159 7.96 11.44 17.36; Cl160 7.45 7.44 16.92; Cl161 8.23 13.27 18.23; Cl162 6.05 10.83 17.76; Cl163 9.27 10.16 18.26"}, "notes_on_the_results": {"doubts": ["One of the potential's lowest adsorbed complexes reacted as DFT relaxed it, by this step or another, so there may be a way with no barrier, or a deeper well before the saddle."]}, "run_times": ["relaxations with the learned potential PET-MAD and D3(BJ) (158 atoms): 22 s on 8 vCPUs (Intel Xeon).", "r²SCAN+rVV10 relaxation in our DFT code, with the learned potential PET-MAD choosing the steps, 7 runs (158 to 163 atoms): 63 to 568 s each on 16 vCPUs (AMD EPYC).", "r²SCAN+rVV10 single point in our DFT code, with a search for lower electronic states, 11 runs (158 to 163 atoms): 145 to 471 s each on 16 vCPUs (AMD EPYC).", "search for the step's paths with the learned potential PET-MAD and D3(BJ) (163 atoms): 4,178 s on 16 vCPUs (Intel Xeon).", "r²SCAN+rVV10 relaxation of a molecule in our DFT code, with the learned potential PET-MAD choosing the steps (5 atoms): 13 s on 8 vCPUs (AMD EPYC).", "r²SCAN+rVV10 single point of a molecule in our DFT code, with a search for lower electronic states (5 atoms): 20 s on 8 vCPUs (AMD EPYC).", "r²SCAN+rVV10 search for saddles and their ends in our DFT code, with the learned potential PET-MAD choosing the steps (163 atoms): 6,592 s on 16 vCPUs (AMD EPYC).", "rev-vdW-DF2 single point of a molecule in our DFT code, with a search for lower electronic states (5 atoms): 12 s on 8 vCPUs (AMD EPYC).", "RPBE single point of a molecule in our DFT code, with a search for lower electronic states (5 atoms): 16 s on 8 vCPUs (Intel Xeon).", "HSE06-D3(BJ) single point of a molecule in our DFT code, with a search for lower electronic states (5 atoms): 14 s on 8 vCPUs (AMD EPYC).", "rev-vdW-DF2 single point in our DFT code, with a search for lower electronic states (158 atoms): 190 s on 16 vCPUs (AMD EPYC).", "RPBE single point in our DFT code, with a search for lower electronic states (158 atoms): 163 s on 16 vCPUs (AMD EPYC).", "HSE06-D3(BJ) single point in our DFT code, with a search for lower electronic states (158 atoms): 21 s on one H200.", "rev-vdW-DF2 single points on 3 structures in our DFT code, with a search for lower electronic states (163 atoms): 474 s on 16 vCPUs (AMD EPYC).", "RPBE single points on 3 structures in our DFT code, with a search for lower electronic states (163 atoms): 445 s on 16 vCPUs (AMD EPYC).", "HSE06-D3(BJ) single points on 3 structures in our DFT code, with a search for lower electronic states (163 atoms): 65 s on one H200.", "r²SCAN+rVV10 force constants by finite differences in our DFT code, 4 runs (158 to 163 atoms): 1,604 to 5,440 s each on 16 vCPUs (AMD EPYC).", "r²SCAN+rVV10 force constants by finite differences in our DFT code (5 atoms): 76 s on 8 vCPUs (AMD EPYC)."]}